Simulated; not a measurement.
{"formula": "V4WPt5", "space_group": "P4/mmm", "property": "magnetic ground state among collinear orders", "method": {"name": "r²SCAN", "program": "dft", "known_error": "On metals of V to Ni other than oxides and halides in our tests, it told rightly whether a magnet has a net moment or is an antiferromagnet in 82 of 96, made strong magnets' net moments 14% too large on average, and gave moments to 13 of 22 that have no magnetic order. Its competing phases and elements may have used any of our builds. Put on one zero, their energies agreed within 0.13 meV per atom in nine of ten, but about one magnetic run in fifty ended in another state."}, "notes": ["The moments are spins alone, and a site's is that within a sphere whose radius is about 0.4 of its atom's shortest bond.", "A label such as V1 counts that element's sites, in the structure's order.", "The values with spin–orbit coupling rest on a further run, with no atom moved and the spins started along c. All the others leave it out.", "Plain r²SCAN's moments in the antiferromagnetic metals that we tested were about right where the measured ones are large, but 1 to 2 μB too high where those are about 2 μB or less. Plain r²SCAN also gives moments, small or large, to many metals that have no magnetic order."], "caution": "Some of these results are doubtful; see the notes after them.", "values": {"magnetic_order": "antiferromagnetic", "kind_of_order_is_decided_in_this_method": true, "net_moment_μB_per_formula_unit": 0.0, "site_moments_μB": {"V1": [1.43, -1.43], "V2": [1.05, -1.05], "W": [0.06, -0.06]}, "with_spin_orbit": {"sizes_of_spin_moments_μB": {"V": {"from": 1.0, "to": 1.41}}}, "without_it_on_the_same_k_points": {"sizes_of_spin_moments_μB": {"V": {"from": 1.03, "to": 1.42}}}, "list_of_orders": [{"order": "spins opposed in all of the V1–V1 pairs at 2.69 Å, none of the V2–V2 pairs at 3.87 Å and all of the V1–V1 pairs at 8.07 Å", "energy_meV_per_magnetic_atom": -42}, {"order": "the ground state's order (spins opposed in all of the V1–V1 pairs at 2.69 Å, none of the V2–V2 pairs at 3.87 Å and none of the V1–V1 pairs at 8.07 Å)", "energy_meV_per_magnetic_atom": -42}, {"order": "spins opposed in all of the V1–V1 pairs at 2.69 Å, all of the V2–V2 pairs at 3.87 Å and none of the V1–V1 pairs at 8.07 Å", "energy_meV_per_magnetic_atom": -38}, {"order": "no moments", "energy_meV_per_magnetic_atom": 0}]}, "structure": {"cell": {"a": 2.713, "c": 19.697}, "sites": [["V", "2g", 0, 0, 0.2049], ["V", "2g", 0, 0, 0.4017], ["W", "1a", 0, 0, 0], ["Pt", "1d", 0.5, 0.5, 0.5], ["Pt", "2h", 0.5, 0.5, 0.103], ["Pt", "2h", 0.5, 0.5, 0.3047]], "relaxed_in": "r²SCAN", "starting_structure": "a calculated one from the Alexandria database"}, "ground_state": {"method": "r²SCAN", "program": "dft", "energy_above_hull_meV_per_atom": 47}, "notes_on_the_results": {"notes": ["By their coarse meshes of k-points, the list's energies can be several meV off.", "Spins are opposed in all of the V1–V1 pairs at 2.71 Å and in all of the V2–V2 pairs at 2.71 Å. The spins form alternating (110) layers, 1.9 Å apart. Only some starts reach its moments, and DFT often gives such a metal moments that the real one lacks, so this one's may not be real.", "This is the lowest state found from 16 collinear starts. The list's distances and energies, per V, are from rougher runs with fewer k-points, on the structure relaxed from parallel spins. With the two compared states relaxed and with the full k-points, this state lies 54 meV per V below the state without moments. The order that is lowest in the list ends 2.2 meV per V above this one. The list leaves out further states, from −35 up."]}}